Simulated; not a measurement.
{"formula": "NdScSi", "space_group": "I4/mmm", "property": "plasma frequency and Fermi velocity", "method": {"name": "r²SCAN", "program": "Our DFT code and BoltzTraP2 26.3.1", "known_error": "In our tests on 28 metals, its plasma frequencies missed the measured ones by 13% in the median and were mostly too high, most of all in the magnets Fe and FeSn, at 1.7 and 2.6 times the measured."}, "notes": ["BoltzTraP2 interpolated the bands from 161 irreducible k-points. The sums over the Fermi surface are at 300 K, without spin–orbit coupling. The plasma frequency is Drude's, unscreened. All electrons are taken to have one mean free path λ, which isn't calculated. Correlations that make electrons heavier are left out.", "These are the figures of the magnetic order that is given, and can change much with that order.", "The remaining notes are on the crystal's structure and ground state.", "Nd is calculated as trivalent, with its 4f electrons held in the core, so their moment and levels are left out. Its PAW file is pslibrary's, regenerated with an added f projector that was set by agreement with VASP.", "r²SCAN can give a metal moments that are too large, or that the real one lacks, and can choose the wrong order."], "values": {"plasma_frequency_eV": 2.22, "rms_fermi_velocity_1e5_m_per_s": 2.94, "resistivity_times_mean_free_path_1e-16_ohm_m2": 31.9, "lowest_plasma_frequency_eV": 1.58, "highest_plasma_frequency_eV": 2.48, "resistivity_times_mean_free_path_along_best_axis_1e-16_ohm_m2": 25.4, "resistivity_times_mean_free_path_along_worst_axis_1e-16_ohm_m2": 65.1, "spin_polarisation_of_current_percent": 59}, "structure": {"cell": {"a": 4.295, "c": 15.926}, "sites": [["Nd", "4e", 0, 0, 0.1775], ["Sc", "4c", 0, 0.5, 0], ["Si", "4e", 0, 0, 0.379]], "relaxed_in": "r²SCAN", "starting_structure": "a calculated one from the Materials Project"}, "ground_state": {"method": "r²SCAN", "program": "our DFT code", "energy_above_hull_meV_per_atom": 0, "magnetic_order_without_4f_moments": "ferromagnetic"}, "notes_on_the_results": {"notes": ["The plasma frequency is 2.48 eV in the ab plane and 1.58 along c, with a root mean square of 2.22.", "The resistivity times λ is 25.4 × 10⁻¹⁶ Ω m² in the ab plane and 65.1 along c, with a harmonic mean of 31.9.", "The mean plasma frequency is 1.98 eV for the majority spin and 1.01 eV for the minority spin, which add in squares. In these sums the two spins have 0.38 and 0.16 states per eV and atom, with root-mean-square velocities of 3.12 and 2.47 × 10⁵ m/s. With one relaxation time, the current's spin polarisation is 59%, in favour of the majority spin."]}, "run_times": {"this_property": ["Our DFT code, r²SCAN single point with band energies (6 atoms, 576 k-points, bands at 60 k-points, spin-polarised): 26 s on 4 vCPUs (AMD EPYC).", "Our DFT code, r²SCAN single point with band energies, 2 runs (6 atoms, 576 k-points, spin-polarised): 16 s (bands at 161 k-points) and 16 s (bands at 320 k-points) on 16 vCPUs (AMD EPYC).", "BoltzTraP2, band interpolation and Boltzmann transport, 2 runs (6 atoms): 4 s (11 bands, 60 irreducible k-points) and 4 s (10 bands, 161 irreducible k-points) on 4 vCPUs (Intel Xeon).", "Together these used 11 vCPU-minutes."]}}